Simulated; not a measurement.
{"property": "capture of carriers at a defect's level", "host": "4H-SiC", "formula": "SiC", "space_group": "P6_3mc", "defect": "a vacancy of Si next to an interstitial H", "symbol": "v_Si–H_i", "level": "(0/-1)", "lies_on": "the hexagonal site of Si", "series": ["Capture at the levels of v_Si–H_i in 4H-SiC", "Capture at the (0/-1) level of v_Si in 4H-SiC, alone and with a neighbouring defect", "Capture at the (0/-1) level of H_i in 4H-SiC, alone and with a neighbouring defect"], "method": "Every value is calculated by DFT, and not measured, in our plane-wave PAW DFT code. Each is under its method's name: the screened hybrid HSE06; DD-r²SCAN, which is r²SCAN with a share of 1/ε∞ = 0.151 of unscreened exact exchange; the middle-range hybrid HISS; or plain r²SCAN, whose gap is too narrow. The cell has 160 sites, on r²SCAN's lattice, with a shifted 2×2×2 k-mesh and smooth cutoffs centred on 480 eV (HSE06 and HISS) and 510 eV (DD-r²SCAN and r²SCAN). Each charge's start came from a search of many sites, shapes and spins in r²SCAN and HSE06, on an earlier build. HSE06 relaxed those starts. To find two states that a downhill path joins, one charge's structure is then given the other charge and relaxed. Each method relaxed both states at those spins, and followed each along the line through the minima, with closed shells kept unpolarised. Lower electronic states were searched for at both minima's structures, and not at the other points. The points take a looser SCF tolerance than the default, which moved a test's energy by under 0.2 meV. Where the carrier leaves its orbital on the defect, the difference of the two curves is extended as a straight line. Levels have Kumagai and Oba's correction (Phys. Rev. B 89, 195205), and count from that method's own band edges. The ions beyond the cell are added, as a second vibration that a point charge displaces, to the relaxation energies, Huang–Rhys factors, light, barriers and cross-sections. Cross-sections follow Alkauskas, Yan and Van de Walle (Phys. Rev. B 90, 075202), on each method's anharmonic curves. All take HSE06's electron–phonon coupling with the bands within 26 meV of the edge, uncorrected for the cell's charge, and a point charge's Sommerfeld factor at HSE06's harmonic mean mass. That analysis is by our own code. There is no spin–orbit coupling, dispersion term, vibrational entropy or narrowing of the gap by vibrations.", "lab_check": {"result": "This kind missed most of the marks that were set before it was compared with measurements. Only its levels passed. The figures are HSE06's, mostly for Si, Ge and GaN, and no gate oxide or silicon nitride was checked.", "levels": "Passed in HSE06 and DD-r²SCAN, and missed in the other two. 55 of 57 were found, and missed by 0.13 eV on average (10% of the gap), and by up to 0.67. DD-r²SCAN's missed by 0.13, HISS's by 0.18 and r²SCAN's by 0.28. Differences within a host missed by 0.14 eV, which is 90% of their mean size, though those over 0.2 eV had the right sign in 93% of pairs. The only three in oxides (Ga₂O₃ and ZnO) were all about 0.4 eV too shallow (34 to 71% of their depth). HSE06's gaps of GaN and AlN are 8% too narrow, and the other hybrids' 5 to 16% too wide. Oxides' gaps may be further off.", "relaxation_energies": "Missed. 20 were too large by 0.17 eV on average (53% of the measured mean), as an offset and not a factor, and the other hybrids' were larger still. In GaN about 0.07 eV of that comes from how the measured ones are defined. Changes within a host were good to 28%, and those over 0.1 eV had the right sign in 96% of pairs. Ten phonon energies were 37% too low, largely as they leave out the ions beyond the cell.", "light": "Missed. All 16 energies were too low, by 0.45 eV on average (17%; DD-r²SCAN's missed by 12% and HISS's by 11%) and by up to 1.3 in ZnO, though changes over 0.2 eV within a host all had the right sign. Ten widths in GaN were within 11% on average, but their order was unreliable.", "cross_sections": "Missed badly. 30 of 44 got a value. The 16 that release under three times their relaxation energy were off by a median factor of 10, and by up to 10⁵. The other 14 were off by a median factor of about 6,000, and by up to 10¹⁰ or more, nearly all too low, as were all 7 at attractive centres.", "barriers": "Missed. The cross-sections' own had a value for only 11, which missed by 0.02 eV on average, or as much as their size. Of the 16 classical barriers on the curves, 8 were under 0.1 eV, and the rest were 0.12 to 2.3 eV. So a high barrier or a small cross-section here doesn't show that the real capture is slow."}, "known_error": "A random sample, of 69 levels of 25 defects, was repeated in HSE06 in a cell about twice as large, at one k-point. In gaps over 2 eV the levels moved by 0.3% of the gap on average, the relaxation energies by 1.5% of their mean and the barriers by 5% of theirs. In narrower gaps those were 1.3%, 7% and 27%, the last mostly in a few cases. Cross-sections typically moved under twofold, but at worst by over 10⁵ (in Ge). By the later, fuller set of those repeats, about one in nine distances between the minima, and one in seven Huang–Rhys factors, moved by 10% or more. Searching 26 crossings in all coordinates changed their barriers by about 20% of their mean, and lowered 5 by over 0.1 eV. In a small cell, VASP's HSE06 repeated 172 sums of the two relaxation energies to 0.3% of their mean in the wider gaps, and to 0.5% in the narrower. In one more it ended in another electronic state, and was 55% higher. A barrier that rests on an extended curve is rough. Searching 61 defects again, with three times the random moves, found a lower state at 7 of their 183 stable charges (4%).", "definitions": "Q is the mass-weighted distance along the straight line from the higher charge's minimum (x = 0) to the lower's (x = 1). A charge's relaxation energy is its energy at the other's structure above its own minimum. Its phonon energy is from the cell's curvature along Q about that minimum, and its Huang–Rhys factor counts the phonons in its relaxation. A barrier on the curves is the least classical energy at which the two states meet, with the carrier at its band's edge. Tunnelling or a crossing off the line can make a real activation energy far lower, and a repulsive centre's field adds to it. Marcus's is (released − λ)²/4λ, for the mean relaxation energy λ, where the two are within twofold. A capture is inverted if it releases more than the final charge's relaxation energy. Light's energies are vertical ones, between the level and that band's edge. They're given where they lie in the gap and both charges keep the carrier on the defect, and don't show that it glows. A width is at half height, for a Gaussian. It takes one vibration along the line for all those in the cell, and so is narrower than they would give wherever soft and stiff ones both take part. A cross-section is for direct capture by many phonons alone, into one final structure, and is the coefficient over √(3kT/m), with the density-of-states mass. It leaves out capture through excited or hydrogen-like states, other vibrations, Auger capture and light, so a real one can be far larger. The carrier is taken to be in its band, though many oxides trap holes by themselves. A host's atom between the sites, with an empty site beside it, has sometimes just swung aside by about 1 Å, with its bonds whole. A small v is a vacancy.", "notes_with_values_in_HSE06_unless_they_name_another_method": ["Some of these results are doubtful; see the notes after them."], "band_gap_eV": {"HSE06": 3.14, "DD-r²SCAN": 3.5, "HISS": 3.68, "r²SCAN": 2.61}, "level_above_valence_band_eV": {"HSE06": 1.45, "DD-r²SCAN": 1.68, "HISS": 1.96, "r²SCAN": 1.05}, "distance_between_the_minima_u½Å": {"HSE06": 0.72, "DD-r²SCAN": 0.71, "HISS": 0.87, "r²SCAN": 0.66}, "longest_move_of_an_atom_Å": {"HSE06": 0.07, "DD-r²SCAN": 0.07, "HISS": 0.12, "r²SCAN": 0.06}, "part_of_each_relaxation_energy_from_ions_beyond_the_cell_eV": 0.09, "states": [{"charge": 0, "net_spin_μB": 1, "structure_in_HSE06": "One H lies between the sites, with 1 C at 1.10 Å. A 4-fold site of Si is empty, 0.88 Å from the H.", "relaxation_energy_eV": {"HSE06": 0.27, "DD-r²SCAN": 0.28, "HISS": 0.42, "r²SCAN": 0.25}, "phonon_energy_meV": {"HSE06": 54, "DD-r²SCAN": 56, "HISS": 60, "r²SCAN": 55}, "Huang_Rhys_factor": {"HSE06": 4.1, "DD-r²SCAN": 4.1, "HISS": 6.2, "r²SCAN": 3.6}}, {"charge": -1, "net_spin_μB": 2, "structure_in_HSE06": "One H lies between the sites, with 1 C at 1.10 Å. A 4-fold site of Si is empty, 0.91 Å from the H.", "relaxation_energy_eV": {"HSE06": 0.27, "DD-r²SCAN": 0.28, "r²SCAN": 0.25}, "phonon_energy_meV": {"HSE06": 54, "DD-r²SCAN": 56, "HISS": 56, "r²SCAN": 56}, "Huang_Rhys_factor": {"HSE06": 4.1, "DD-r²SCAN": 4.1, "HISS": 4.8, "r²SCAN": 3.7}}], "electron_capture": {"reaction": "v_Si–H_i(0) + e⁻ → v_Si–H_i(-1)", "centre": "neutral", "energy_released_eV": {"HSE06": 1.69, "DD-r²SCAN": 1.82, "HISS": 1.72, "r²SCAN": 1.56}, "barrier_rests_on_an_extended_curve_in": "HISS", "barrier_on_the_curves_eV": {"HISS": "0.6 to 1.8, by whether the extension is straight or follows the carrier's eigenvalue"}, "Marcus's_barrier_eV": {"HSE06": 1.85, "DD-r²SCAN": 2.16, "HISS": 1.27, "r²SCAN": 1.72}, "emitted_light_eV": {"HSE06": 1.42, "DD-r²SCAN": 1.55, "HISS": 1.41, "r²SCAN": 1.31}, "its_width_at_0_K_eV": {"HSE06": 0.34, "DD-r²SCAN": 0.34, "r²SCAN": 0.33}, "absorbed_light_that_frees_the_carrier_eV": {"HSE06": 1.96, "DD-r²SCAN": 2.1, "HISS": 2.14, "r²SCAN": 1.81}, "doubts_on_the_cross_section": "In HSE06 the capture releases over three times its relaxation energy, where one vibration gives far too little, and other routes usually take over.", "direct_multiphonon_cross_section_at_300_K_cm²": {"HSE06": 1.1e-24, "DD-r²SCAN": "under 1e-24", "r²SCAN": 6.7e-24}, "in_HSE06": {"coupling_eV_per_u½Å": 0.016, "coupling_taken_at": "v_Si–H_i(0)", "Sommerfeld_factor_at_300_K": 1.0, "coefficient_at_300_K_cm³_per_s": 2.1e-17, "cross_section_cm²": {"150 K": "under 1e-24", "450 K": 3.2e-24}}}, "hole_capture": {"reaction": "v_Si–H_i(-1) + h⁺ → v_Si–H_i(0)", "centre": "attractive", "energy_released_eV": {"HSE06": 1.45, "DD-r²SCAN": 1.68, "HISS": 1.96, "r²SCAN": 1.05}, "Marcus's_barrier_eV": {"HSE06": 1.29, "DD-r²SCAN": 1.78, "HISS": 1.75, "r²SCAN": 0.63}, "emitted_light_eV": {"HSE06": 1.18, "DD-r²SCAN": 1.4, "HISS": 1.54, "r²SCAN": 0.8}, "its_width_at_0_K_eV": {"HSE06": 0.34, "DD-r²SCAN": 0.34, "HISS": 0.42, "r²SCAN": 0.33}, "absorbed_light_that_frees_the_carrier_eV": {"HSE06": 1.72, "DD-r²SCAN": 1.96, "HISS": 2.27, "r²SCAN": 1.3}, "doubts_on_the_cross_section": "In HSE06 the capture releases over three times its relaxation energy, where one vibration gives far too little, and other routes usually take over. An attractive centre often captures much faster through its hydrogen-like states.", "direct_multiphonon_cross_section_at_300_K_cm²": {"HSE06": 3.2e-20, "DD-r²SCAN": 5.3e-22, "HISS": 1.5e-21, "r²SCAN": 1.6e-17}, "its_range_among_the_hybrids_in_decades": 1.8, "in_HSE06": {"coupling_eV_per_u½Å": 0.032, "coupling_taken_at": "v_Si–H_i(0)", "Sommerfeld_factor_at_300_K": 13.0, "coefficient_at_300_K_cm³_per_s": 3e-13, "cross_section_cm²": {"150 K": 3.4e-20, "450 K": 5.8e-20}, "its_activation_energy_near_300_K_eV": 0.02}}, "agreement_between_methods": {"the_level_lies": {"in the gap's lower half": "HSE06, DD-r²SCAN and r²SCAN", "in the gap's upper half": "HISS"}, "the_lower_barrier_on_the_curves_is": {"the hole's": "HSE06, DD-r²SCAN and r²SCAN"}, "the_electron's_capture_is": {"inverted": "HSE06, DD-r²SCAN, HISS and r²SCAN"}, "the_hole's_capture_is": {"inverted": "HSE06, DD-r²SCAN, HISS and r²SCAN"}, "range_of_λ_among_the_hybrids_as_percent_of_its_mean": 31}, "atoms_in_HSE06": {"bonds_and_near_distances_that_change_most_Å_from_0_to_-1": ["C3–C4 3.443 → 3.321", "C2–C3 3.415 → 3.312", "C2–C4 3.417 → 3.319", "C2–Si9 1.849 → 1.828", "C2–Si6 1.853 → 1.832", "C3–Si8 1.848 → 1.828", "C2–Si4 1.852 → 1.832", "C4–Si7 1.848 → 1.829", "Si5–C3 1.850 → 1.833"], "shortest_distances_between_a_vacancy's_neighbours_Å": ["C–C 3.33 → 3.31 (3.09 in the perfect crystal)", "C–C 3.34 → 3.31 (3.09 in the perfect crystal)", "C–C 3.34 → 3.31 (3.09 in the perfect crystal)", "C–C 3.42 → 3.31 (3.08 in the perfect crystal)", "C–C 3.42 → 3.32 (3.08 in the perfect crystal)", "C–C 3.44 → 3.32 (3.08 in the perfect crystal)"], "columns": "atom | place at x = 0, in Å from the defect's middle | move to x = 1, in Å | moments at x = 0 and 1, in μB | Bader charges likewise", "nearest_atoms": ["H1 | 0.00 0.00 0.44 | 0.00 -0.01 0.03 | 0.01 0.02 | 0.06 0.10", "C1 | 0.00 0.00 1.54 | 0.00 0.00 0.03 | 0.01 0.01 | -2.21 -2.27", "C2 | 0.00 -1.97 -1.15 | 0.00 0.06 0.02 | -0.54 0.42 | -2.24 -2.42", "C3 | -1.72 0.98 -1.15 | 0.06 -0.03 0.02 | 0.57 0.42 | -2.25 -2.42", "C4 | 1.72 0.98 -1.15 | -0.06 -0.03 0.01 | 0.57 0.43 | -2.25 -2.41", "Si1 | -1.55 0.89 2.09 | 0.00 0.00 0.00 | 0.00 0.01 | 2.87 2.87", "Si2 | 1.55 0.89 2.09 | 0.00 0.00 0.00 | 0.00 0.01 | 2.87 2.87", "Si3 | 0.00 -1.79 2.09 | 0.00 0.00 0.00 | 0.00 0.01 | 2.87 2.87", "Si4 | 1.56 -2.67 -0.43 | -0.03 0.02 -0.01 | -0.04 0.04 | 2.87 2.86", "Si5 | -1.53 2.68 -0.43 | 0.01 -0.03 -0.01 | 0.05 0.04 | 2.86 2.86", "Si6 | -1.56 -2.67 -0.43 | 0.03 0.02 -0.01 | -0.04 0.04 | 2.86 2.86", "Si7 | 1.54 0.88 -2.98 | -0.01 0.00 0.03 | 0.05 0.03 | 2.88 2.88", "Si8 | -1.54 0.88 -2.99 | 0.01 0.00 0.03 | 0.05 0.03 | 2.88 2.88", "Si9 | 0.00 -1.77 -2.99 | 0.00 0.01 0.03 | -0.04 0.03 | 2.88 2.88"]}, "curves_in_HSE06": {"columns": "x | Q in u½Å | the cell's energy in eV above its own minimum, of v_Si–H_i(0) | of v_Si–H_i(-1). Brackets mark a point that the curve leaves out, as one charge's electrons are changing their state there or before it, and a dash one that wasn't obtained.", "points": ["-3.75 | -2.71 | 2.598 | 4.071", "-2.75 | -1.99 | 1.399 | 2.556", "-1.80 | -1.30 | 0.601 | 1.434", "-0.87 | -0.63 | 0.141 | 0.642", "0.00 | 0.00 | 0.000 | 0.183", "0.25 | 0.18 | 0.011 | 0.103", "0.50 | 0.36 | 0.046 | 0.046", "0.75 | 0.54 | 0.102 | 0.012", "1.00 | 0.72 | 0.181 | 0.000", "1.88 | 1.36 | 0.634 | 0.139", "2.82 | 2.04 | 1.412 | 0.598", "3.79 | 2.74 | 2.504 | 1.397", "4.82 | 3.48 | 3.945 | 2.595"]}, "host_crystal": {"primitive_cell_Å": ["3.0779 0.0000 0.0000", "-1.5390 2.6655 0.0000", "0.0000 0.0000 10.0772"], "supercell_matrix": [[0, 4, 0], [2, -1, -1], [-5, -2, 0]], "nearest_image_Å": 12.3, "means_over_directions_in_r²SCAN": {"optical_permittivity": 6.64, "static_permittivity": 10.0, "mean_longitudinal_optical_phonon_meV": 121}, "masses_of_one_band_and_valley_in_HSE06": {"electron": {"density_of_states": 0.35, "harmonic_mean": 0.34}, "hole": {"density_of_states": 1.6, "harmonic_mean": 0.68}}}, "notes_on_the_results": {"notes_with_values_in_HSE06_unless_they_name_another_method": ["v_Si–H_i(0) has opposed moments, and may be a broken-symmetry stand-in for its true spin state.", "In the search for starts v_Si–H_i(-1) had another spin within 0.1 eV, so its spin is undecided.", "In HISS v_Si–H_i(-1) changes its electronic state on the way to the conduction band, probably as its remaining hole hops to the carrier's atom. Its curve is extended from before that change."]}, "run_times": ["HSE06 relaxation and search for lower electronic states in our DFT code, 3 runs (160 atoms): 25 to 31 s each on one H100.", "HSE06 in our DFT code: both charges' relaxations, the points of both curves, and the searches for lower electronic states (160 atoms): 279 s on one H100.", "HSE06 relaxation of the perfect supercell, and band edges in the primitive cell, in our DFT code (160 atoms): 14 s on one H200.", "HSE06 electron–phonon couplings with the band edges in our DFT code (160 atoms): 115 s on one H100.", "DD-r²SCAN in our DFT code: both charges' relaxations, the points of both curves, and the searches for lower electronic states (160 atoms): 339 s on one H100.", "DD-r²SCAN relaxation of the perfect supercell, and band edges in the primitive cell, in our DFT code (160 atoms): 15 s on one H200.", "HISS in our DFT code: both charges' relaxations, the points of both curves, and the searches for lower electronic states (160 atoms): 354 s on one H100.", "HISS relaxation of the perfect supercell, and band edges in the primitive cell, in our DFT code (160 atoms): 38 s on one H200.", "r²SCAN in our DFT code: both charges' relaxations, the points of both curves, and the searches for lower electronic states (160 atoms): 1,537 s on 32 vCPUs (AMD EPYC 9755).", "r²SCAN relaxation of the perfect supercell, and band edges in the primitive cell, in our DFT code (160 atoms): 17 s on 32 vCPUs (AMD EPYC)."]}